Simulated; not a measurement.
{"formula": "Ta3V2W", "space_group": "Cmmm", "property": "plasma frequency and Fermi velocity", "method": {"name": "r²SCAN", "program": "The DFT code and BoltzTraP2 26.3.1", "known_error": "In our tests on 28 metals, its plasma frequencies missed the measured ones by 13% in the median and were mostly too high, most of all in the magnets Fe and FeSn, at 1.7 and 2.6 times the measured."}, "notes": ["BoltzTraP2 interpolated the bands from 4642 irreducible k-points. The sums over the Fermi surface are at 300 K, without spin–orbit coupling. The plasma frequency is Drude's, unscreened. All electrons are taken to have one mean free path λ, which isn't calculated. Correlations that make electrons heavier are left out.", "These are the figures of the magnetic order that is given, and can change much with that order.", "The remaining notes are on the crystal's structure and ground state.", "A non-collinear magnetic order, of which none was calculated, may be lower.", "r²SCAN can give a metal moments that are too large, or that the real one lacks, and can choose the wrong order.", "r²SCAN's large moments on V made several metals' volumes over 5% too large in our tests."], "values": {"plasma_frequency_eV": 2.95, "rms_fermi_velocity_1e5_m_per_s": 2.56, "resistivity_times_mean_free_path_1e-16_ohm_m2": 16.8, "lowest_plasma_frequency_eV": 2.57, "highest_plasma_frequency_eV": 3.18, "resistivity_times_mean_free_path_along_best_axis_1e-16_ohm_m2": 14.8, "resistivity_times_mean_free_path_along_worst_axis_1e-16_ohm_m2": 20.7}, "structure": {"cell": {"a": 4.515, "b": 13.612, "c": 6.388}, "sites": [["Ta", "4k", 0, 0, 0.2501], ["Ta", "8n", 0, 0.3325, 0.2493], ["V", "2b", 0.5, 0, 0], ["V", "2c", 0.5, 0, 0.5], ["V", "4i", 0, 0.1671, 0], ["W", "4j", 0, 0.1645, 0.5]], "relaxed_in": "r²SCAN", "starting_structure": "a calculated one from the Alexandria database"}, "ground_state": {"method": "r²SCAN", "program": "dft", "energy_above_hull_meV_per_atom": 88, "magnetic_order": "antiferromagnetic"}, "notes_on_the_results": {"notes": ["The plasma frequency is 3.18 eV along b, 3.06 along a and 2.57 along c, with a root mean square of 2.95. On their own k-mesh, these sums have 0.83 states per eV and atom at the Fermi level.", "The resistivity times λ is 14.8 × 10⁻¹⁶ Ω m² along a, 15.8 along b and 20.7 along c, with a harmonic mean of 16.8."]}, "run_times": {"this_property": ["r²SCAN single point with band energies, 32 runs (24 atoms, 216 k-points, spin-polarised): from 90 s (bands at 50 k-points) to 5.9 min (bands at 310 k-points) on 16 vCPUs, summing to 2.1 h.", "BoltzTraP2, band interpolation and Boltzmann transport, 5 runs (24 atoms, 36 bands): from 6 s (50 irreducible k-points) to 23 s (1,748 irreducible k-points) on 4 vCPUs, summing to 53 s.", "BoltzTraP2, band interpolation and Boltzmann transport (24 atoms, 36 bands, 4,642 irreducible k-points): 3.0 min on 32 vCPUs (AMD EPYC).", "Together these used 35 vCPU-hours."]}}